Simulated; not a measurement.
{"material": "amorphous SiO₂/largely crystalline HfO₂ with an oxide layer of 50% Hg and 50% Mo", "family": "dipole layers between amorphous silica and largely crystalline hafnia", "design": {"dopant": "Mo", "codopant": "Hg", "share": 50}, "added_cations_1e14_per_cm2": {"Hg": 3.63, "Mo": 3.63}, "method": "Learned potentials made this structure. NEP89 quenched the two films, and PET-MAD relaxed them, and then, with every mass set to 25 u, melted the middle of the stack at 5000 K, held it at 3200 K for 4.5 ps, cooled it to 1400 K in 9 ps and then to 100 K, and relaxed it. r²SCAN at 500 eV (PAW, Γ point, dipole correction) then relaxed it for up to 12 steps, towards 0.12 eV/Å. Atoms tagged 0 stayed where the potentials put them, and those tagged 2 moved as one body. The undoped stacks' and crystalline oxides' values were calculated beforehand in the DFT code, with the same PAW files. A threshold shift is the vacuum step of a blank, which is the same stack with a layer of HfO₂, less this stack's.", "check_against_measurements": "This method missed its check: for six elements, differences between mean shifts were 0.32 V off, where 0.25 was allowed and predicting no change gives 0.44. That supports a large change's direction, and not its size. The other quantities are unchecked. No measured shift was compared for Hg. No measured shift was compared for Mo.", "limits": "There is no silicon channel, gate metal or fixed charge, and the layer was put at the interface by hand. The potentials have no explicit long-range electrostatics. PET-MAD's energies favour large dipoles more than r²SCAN's do, so it probably exaggerates differences between layers. The slab's free faces can set its gap. The melt's height is fixed by an assumed volume for each oxide, which the added thickness mostly repeats.", "note": "This is one small glass. Its step scatters from glass to glass by 0.6 to 1.2 V, depending on the layer, so only the mean of many is a prediction. A state's shares are as the DFT code divides it among the atoms, and another division would give other shares.", "zero_of_the_shifts": "The blank only adds HfO₂ to HfO₂, which should shift nothing, yet its vacuum step lies 0.26 ± 0.05 V from that of the stack with no layer, for an unknown cause. So the zero of these shifts is unsure by about that much, and those from the blank were mostly more negative than the measured ones.", "threshold_shift_of_all_cells_V": {"mean": -0.669, "standard_error": 0.073, "cells": 98, "mean_from_the_stack_with_no_layer": -0.416}, "r2SCAN": {"vacuum_step_hafnia_less_silica_eV": -1.31, "slab_gap_eV": 2.128, "highest_filled_state_shares": {"Si": 0.0, "O": 0.82, "Hf": 0.03, "Mo": 0.01, "Hg": 0.15}, "lowest_empty_state_shares": {"Si": 0.0, "O": 0.36, "Hf": 0.04, "Mo": 0.6, "Hg": 0.0}, "threshold_shift_V": -0.316, "largest_force_left_eV_per_angstrom": 0.035, "dopants": {"Hg": {"effective_coordination_number": 2.36, "oxygen_bond_angstrom": 2.074, "share_of_its_oxygens_on_Si": 0.38, "share_of_its_oxygens_on_Hf": 0.5}, "Mo": {"effective_coordination_number": 4.22, "oxygen_bond_angstrom": 1.809, "share_of_its_oxygens_on_Si": 0.11, "share_of_its_oxygens_on_Hf": 0.67}}, "Si_O_Si_bridges": 45, "oxygens_on_one_Si": 6, "O_O_bonds": 0}, "structure_from_the_learned_potentials": {"cell_angstrom": [10.5, 10.5, 30.0], "elements": "Si Si O O Si O O Si O Si Si Si O O O O Si Si O O O O Si O O O O O Si O Si O O O O O Si O Si O Si O O O O O O O O O Si O Si Si Si Si O Si O O O O O Si Si O O O O O O Si O O O O O O Hf O O O O O Hf O O Hf O Hf O O Hf O O O Hf Hf O Hf Hf O O Hf O O O O Hf Hf O Hf Hf Hf O O O O Hf O O O O O O O Hf O Hf Hf O O Hf O O O O Hf Hf Hf O Hf O O O Mo O O O O O Hg Mo O O Hg O Mo O Mo O O O O O O Hg Hg", "tags": "100111101110010111010010101001011010100111000111111010001110000100111010112212212112222221111121121222211212222121211112221111112122212121211122111111111111111111111111", "positions_angstrom": [[8.535, 1.57, 14.244], [10.06, 7.42, 6.295], [2.42, 7.739, 7.433], [3.746, 7.952, 9.652], [0.675, 10.421, 13.663], [0.659, 3.483, 9.433], [6.245, 5.593, 10.117], [6.4, 3.985, 6.841], [5.875, 10.384, 10.836], [2.532, 1.552, 11.924], [8.391, 2.291, 11.333], [7.18, 6.887, 5.989], [9.618, 8.591, 7.347], [4.11, 1.283, 12.1], [2.889, 2.609, 8.357], [0.685, 9.326, 9.753], [0.667, 3.589, 11.041], [7.511, 4.718, 9.597], [6.654, 5.325, 5.899], [0.385, 5.123, 11.448], [2.307, 5.9, 5.638], [6.117, 7.909, 5.258], [4.987, 5.113, 11.032], [0.992, 3.598, 6.832], [4.069, 4.276, 10.002], [8.722, 7.001, 5.429], [9.764, 7.552, 11.141], [6.251, 1.048, 8.405], [8.091, 9.01, 7.712], [9.168, 6.053, 15.317], [3.432, 8.661, 8.284], [2.031, 0.822, 10.572], [1.845, 0.939, 13.256], [0.709, 1.144, 8.279], [8.533, 5.608, 12.472], [4.889, 4.062, 7.411], [9.517, 5.972, 11.233], [2.571, 5.163, 8.112], [4.986, 8.916, 5.883], [4.222, 6.459, 11.638], [1.534, 0.103, 9.217], [0.306, 9.529, 12.388], [0.806, 8.001, 5.391], [0.138, 6.085, 7.056], [6.625, 2.439, 6.26], [3.779, 9.145, 11.917], [8.19, 1.064, 10.318], [8.674, 2.936, 15.086], [7.568, 3.472, 10.625], [8.857, 5.569, 9.816], [3.391, 7.763, 11.183], [2.778, 10.134, 8.276], [0.526, 8.528, 11.161], [1.266, 2.675, 8.166], [3.678, 4.028, 8.478], [6.469, 0.862, 6.78], [4.844, 2.569, 15.485], [4.89, 10.35, 12.122], [7.854, 1.864, 12.788], [7.447, 4.266, 8.04], [7.717, 10.283, 6.724], [4.834, 8.659, 7.489], [3.55, 8.438, 5.196], [6.945, 0.259, 9.689], [1.484, 5.181, 6.886], [7.299, 7.582, 7.474], [2.043, 3.097, 11.766], [7.687, 9.407, 9.203], [9.958, 2.634, 11.551], [5.354, 0.035, 5.856], [1.818, 7.585, 11.433], [2.321, 7.546, 5.818], [10.422, 5.993, 19.252], [7.849, 4.416, 21.092], [3.609, 4.374, 24.752], [6.054, 7.868, 24.8], [10.277, 0.995, 20.411], [6.374, 6.116, 22.988], [7.491, 0.869, 23.268], [3.298, 3.91, 17.198], [3.653, 6.113, 22.792], [9.245, 8.948, 16.41], [2.479, 7.768, 21.109], [8.908, 9.616, 22.791], [7.491, 4.368, 23.274], [8.862, 7.869, 24.749], [3.608, 0.869, 24.743], [2.242, 7.866, 23.27], [6.049, 0.864, 24.793], [6.447, 4.437, 19.342], [5.021, 0.955, 20.898], [7.693, 9.712, 19.138], [9.112, 9.66, 20.572], [6.232, 8.006, 17.193], [8.856, 0.871, 24.744], [4.89, 2.689, 19.051], [1.18, 7.778, 19.477], [10.156, 6.116, 24.377], [6.086, 1.412, 17.375], [2.242, 4.368, 23.274], [4.907, 9.614, 24.372], [6.373, 2.619, 22.986], [1.128, 9.617, 22.99], [6.839, 2.862, 15.978], [5.039, 6.137, 18.918], [6.053, 4.364, 24.804], [10.441, 4.351, 21.211], [8.901, 2.622, 22.792], [4.905, 6.115, 24.38], [2.239, 0.868, 23.272], [3.652, 2.624, 22.793], [8.946, 6.252, 20.697], [7.494, 7.866, 23.274], [3.726, 2.625, 20.724], [1.123, 6.116, 22.983], [10.25, 3.372, 18.955], [6.324, 4.144, 17.373], [7.574, 6.176, 19.217], [9.016, 2.619, 20.651], [8.86, 4.374, 24.75], [3.655, 9.614, 22.787], [1.122, 2.617, 22.982], [2.503, 0.858, 21.055], [7.815, 0.884, 21.117], [5.294, 4.199, 12.311], [1.258, 7.941, 17.323], [1.362, 0.702, 19.137], [4.999, 7.831, 20.781], [10.155, 9.616, 24.379], [3.847, 6.103, 20.661], [0.804, 7.864, 24.8], [0.798, 0.868, 24.801], [4.904, 2.617, 24.379], [2.479, 4.383, 21.183], [0.803, 4.364, 24.8], [0.583, 0.556, 17.2], [3.612, 7.867, 24.742], [3.911, 9.632, 20.668], [10.153, 2.617, 24.377], [6.396, 7.984, 19.205], [7.025, 7.374, 14.196], [6.388, 0.876, 19.366], [6.378, 9.615, 22.98], [8.902, 6.119, 22.791], [7.746, 7.939, 21.068], [0.985, 4.414, 19.751], [2.303, 5.863, 19.245], [1.122, 9.494, 14.936], [5.183, 9.708, 19.099], [3.658, 6.609, 15.078], [5.013, 4.397, 20.85], [6.812, 9.628, 16.132], [7.894, 5.878, 14.227], [3.082, 1.149, 17.566], [5.529, 9.942, 13.547], [4.389, 5.014, 13.933], [7.384, 0.87, 15.164], [0.369, 9.344, 16.66], [6.701, 4.625, 14.769], [4.21, 2.443, 17.219], [9.866, 0.7, 14.128], [2.052, 2.775, 19.423], [10.466, 9.424, 18.962], [10.247, 7.9, 20.911], [2.451, 9.505, 19.26], [7.57, 2.645, 19.28], [4.65, 8.283, 14.349], [4.322, 6.269, 17.002]]}, "structure_after_r2SCAN": {"cell_angstrom": [10.5, 10.5, 30.0], "elements": "Si Si O O Si O O Si O Si Si Si O O O O Si Si O O O O Si O O O O O Si O Si O O O O O Si O Si O Si O O O O O O O O O Si O Si Si Si Si O Si O O O O O Si Si O O O O O O Si O O O O O O Hf O O O O O Hf O O Hf O Hf O O Hf O O O Hf Hf O Hf Hf O O Hf O O O O Hf Hf O Hf Hf Hf O O O O Hf O O O O O O O Hf O Hf Hf O O Hf O O O O Hf Hf Hf O Hf O O O Mo O O O O O Hg Mo O O Hg O Mo O Mo O O O O O O Hg Hg", "tags": "100111101110010111010010101001011010100111000111111010001110000100111010112212212112222221111121121222211212222121211112221111112122212121211122111111111111111111111111", "positions_angstrom": [[8.553, 1.935, 14.261], [10.06, 7.42, 6.295], [2.42, 7.739, 7.433], [3.704, 8.067, 9.709], [0.627, 10.643, 13.738], [0.643, 3.496, 9.411], [6.22, 5.636, 10.11], [6.4, 3.985, 6.841], [5.93, 10.512, 10.833], [2.552, 1.645, 11.896], [8.407, 2.371, 11.333], [7.18, 6.887, 5.989], [9.618, 8.591, 7.347], [4.126, 1.383, 12.095], [2.889, 2.609, 8.357], [0.682, 9.41, 9.847], [0.676, 3.662, 11.013], [7.5, 4.782, 9.589], [6.654, 5.325, 5.899], [0.419, 5.214, 11.361], [2.307, 5.9, 5.638], [6.117, 7.909, 5.258], [4.963, 5.165, 11.044], [0.992, 3.598, 6.832], [4.093, 4.274, 10.006], [8.722, 7.001, 5.429], [9.826, 7.639, 11.184], [6.251, 1.048, 8.405], [8.091, 9.01, 7.712], [9.672, 6.382, 15.188], [3.432, 8.661, 8.284], [2.098, 0.865, 10.558], [1.824, 1.079, 13.223], [0.709, 1.144, 8.279], [8.604, 5.716, 12.482], [4.889, 4.062, 7.411], [9.547, 6.066, 11.204], [2.571, 5.163, 8.112], [4.986, 8.916, 5.883], [4.193, 6.512, 11.618], [1.555, 0.129, 9.23], [0.229, 9.65, 12.533], [0.806, 8.001, 5.391], [0.138, 6.085, 7.056], [6.625, 2.439, 6.26], [4.02, 9.187, 12.036], [8.243, 1.134, 10.312], [8.808, 3.382, 14.931], [7.579, 3.543, 10.618], [8.827, 5.673, 9.81], [3.449, 7.892, 11.266], [2.778, 10.134, 8.276], [0.542, 8.67, 11.291], [1.266, 2.675, 8.166], [3.678, 4.028, 8.478], [6.469, 0.862, 6.78], [5.211, 3.231, 15.843], [4.998, 10.511, 12.147], [7.844, 2.011, 12.797], [7.447, 4.266, 8.04], [7.717, 10.283, 6.724], [4.834, 8.659, 7.489], [3.55, 8.438, 5.196], [7.002, 0.315, 9.684], [1.484, 5.181, 6.886], [7.299, 7.582, 7.474], [2.064, 3.182, 11.704], [7.717, 9.443, 9.204], [9.968, 2.732, 11.567], [5.354, 0.035, 5.856], [1.885, 7.824, 11.618], [2.321, 7.546, 5.818], [10.792, 6.778, 19.618], [8.199, 5.194, 21.435], [3.971, 5.162, 25.102], [6.417, 8.657, 25.149], [10.648, 1.795, 20.74], [6.736, 6.905, 23.337], [7.853, 1.657, 23.617], [3.665, 4.637, 17.533], [4.016, 6.902, 23.141], [9.49, 9.747, 16.91], [2.844, 8.554, 21.454], [9.27, 10.404, 23.14], [7.854, 5.156, 23.623], [9.224, 8.657, 25.098], [3.97, 1.658, 25.092], [2.605, 8.654, 23.619], [6.412, 1.652, 25.142], [6.824, 5.184, 19.672], [5.382, 1.732, 21.248], [8.08, 10.463, 19.5], [9.493, 10.451, 20.928], [6.552, 8.678, 17.568], [9.218, 1.659, 25.094], [5.293, 3.446, 19.401], [1.538, 8.554, 19.829], [10.518, 6.905, 24.726], [6.531, 2.106, 17.726], [2.605, 5.156, 23.623], [5.27, 10.403, 24.721], [6.735, 3.407, 23.335], [1.49, 10.406, 23.339], [7.195, 3.462, 16.239], [5.428, 6.875, 19.264], [6.416, 5.152, 25.153], [10.807, 5.12, 21.571], [9.264, 3.41, 23.141], [5.267, 6.903, 24.729], [2.602, 1.657, 23.622], [4.015, 3.413, 23.143], [9.318, 7.016, 21.043], [7.856, 8.654, 23.623], [4.091, 3.39, 21.067], [1.486, 6.904, 23.332], [10.608, 4.176, 19.292], [6.697, 4.788, 17.674], [7.954, 6.93, 19.557], [9.406, 3.404, 21.002], [9.222, 5.162, 25.099], [4.018, 10.402, 23.137], [1.485, 3.405, 23.332], [2.862, 1.613, 21.378], [8.188, 1.665, 21.473], [5.276, 4.331, 12.385], [1.544, 8.66, 17.669], [1.735, 1.437, 19.442], [5.361, 8.58, 21.13], [10.517, 10.404, 24.728], [4.211, 6.861, 20.995], [1.167, 8.653, 25.149], [1.161, 1.657, 25.15], [5.267, 3.405, 24.728], [2.833, 5.165, 21.532], [1.165, 5.153, 25.149], [1.074, 1.184, 17.427], [3.974, 8.656, 25.091], [4.272, 10.4, 21.013], [10.516, 3.406, 24.726], [6.767, 8.734, 19.592], [7.573, 7.827, 14.164], [6.784, 1.63, 19.733], [6.741, 10.404, 23.329], [9.264, 6.907, 23.14], [8.102, 8.707, 21.421], [1.359, 5.187, 20.098], [2.677, 6.632, 19.587], [1.145, 9.892, 15.099], [5.578, 10.464, 19.474], [4.262, 6.962, 15.291], [5.376, 5.154, 21.185], [7.002, 10.261, 16.448], [8.268, 6.253, 14.261], [3.5, 1.905, 17.989], [5.747, 10.306, 13.56], [4.731, 5.377, 14.029], [7.463, 1.421, 15.365], [0.665, 10.009, 16.915], [6.99, 5.243, 15.067], [4.604, 3.204, 17.596], [9.843, 0.982, 14.191], [2.424, 3.554, 19.776], [10.867, 10.244, 19.356], [10.602, 8.678, 21.26], [2.848, 10.257, 19.578], [7.958, 3.409, 19.638], [5.121, 8.625, 14.474], [4.931, 6.835, 17.245]]}, "run_times": ["melt and quench of 2 cells with the learned potential PET-MAD, 64 runs (168 atoms): 3,523 to 6,731 s each on 4 vCPUs (AMD EPYC, Intel Xeon).", "r²SCAN relaxation, 121 runs (168 atoms): 166 to 1,417 s each on 16 vCPUs (AMD EPYC, Intel Xeon).", "HSE06 single point, 3 runs (168 atoms): 482 to 1,076 s each on 16 vCPUs (AMD EPYC, Intel Xeon)."]}